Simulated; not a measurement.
{"formula": "La3Pd5", "space_group": "P-62m", "property": "electric field gradients and quadrupole couplings", "method": {"name": "r²SCAN", "program": "our DFT code", "known_error": "In our tests on 74 crystals, 83 quadrupole couplings of various elements lay typically 10% from the measured ones, and within 25% four times in five, though small ones can be far off."}, "notes": ["The gradients are for atoms at rest. Vzz is the tensor's principal value of largest size. A coupling is the size of eQVzz/h, for the isotope's tabulated quadrupole moment Q (Stone, IAEA, INDC(NDS)-0833, 2021). A site's number counts its element's sites in the structure's order."], "caution": "Some of these results are doubtful; see the notes after them.", "structure": {"cell": {"a": 7.171, "c": 4.041}, "sites": [["La", "3f", 0.3509, 0, 0], ["Pd", "2d", "1/3", "2/3", 0.5], ["Pd", "3g", 0.7708, 0, 0.5]], "relaxed_in": "r²SCAN", "starting_structure": "a calculated one, made by putting other elements into a structure from the Materials Project or the Crystallography Open Database and relaxing it with the learned potential PET-OMat"}, "values": {"sites": {"La": {"Vzz_1e21_V_per_m2": -6.68, "asymmetry": 0.35, "Vzz_axis": "along c", "isotope": "139La", "quadrupole_coupling_size_MHz": 33.3, "highest_NQR_line_MHz": 7.04}, "Pd1": {"Vzz_1e21_V_per_m2": 12.1, "asymmetry": 0.0, "isotope": "105Pd", "quadrupole_coupling_size_MHz": 193, "highest_NQR_line_MHz": 58.0}, "Pd2": {"Vzz_1e21_V_per_m2": -18.1, "asymmetry": 0.59, "isotope": "105Pd", "quadrupole_coupling_size_MHz": 289, "highest_NQR_line_MHz": 81.8}}}, "ground_state": {"method": "r²SCAN", "program": "our DFT code", "energy_above_hull_meV_per_atom": 6, "magnetic_order": "none"}, "notes_on_the_results": {"notes": ["The gradient at Pd1 and Pd2 is what is left of large parts that cancel. In our repeats of gradients over 0.3 × 10²¹ V/m² that passed our other checks, our DFT code's and VASP's sizes differed by over a quarter at 3 of 36 sites of Pd and 12 of 55 of Pt.", "At Pd1 and Pd2, a coarser mesh of k-points may change the gradient by up to a quarter, or by 0.04 × 10²¹ V/m² where it is small.", "The remaining notes are on the crystal's structure and ground state.", "The crystal lies 6 meV per atom above another structure of this formula, one built by analogy with a form of La₃Ge₅, in space group Fdd2."]}, "run_times": {"this_property": ["Our DFT code, r²SCAN single point with electric field gradients (8 atoms, 2,880 k-points): 25 s on 16 vCPUs (AMD EPYC).", "Our DFT code, r²SCAN single point with electric field gradients (8 atoms, 1,296 k-points): 47 s on 4 vCPUs (AMD EPYC).", "Together these used 9.8 vCPU-minutes."]}}